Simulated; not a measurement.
{"formula": "Sc4Mg2Zr", "space_group": "Cmmm", "property": "orbital make-up of the electronic states", "method": {"name": "r²SCAN, with Löwdin's projections of the states", "program": "our DFT code", "known_error": "In our tests on 61 crystals, our DFT code and VASP agreed within 0.05 eV on a centre and 1 point on a share nine times in ten, but another choice of orbitals often changes a share by 10 to 60% of itself, and typically moves a centre by 0.1 eV, or by 0.3 for an early metal's d and 0.7 for a metal's p."}, "notes": ["Our DFT code projects the states on free atoms' orbitals, made orthogonal by Löwdin's method, and our own script averages over energy, so counts and shares are approximate.", "A shell's centre is the mean energy of the middle 80% of its filled states, over all its element's atoms, and its marks are the means around their 10% and 90% points. Its count includes its share of the bonds, so a formally empty shell has one too.", "Energies are from the Fermi level, and states are counted down to −17 eV. A shell may have gaps between its marks, so its centre is a mean and needn't be a level. Weight in a distant band can pull a mark far out, and the centre too.", "Densities of states are of both spins, and are converged to about 5%, except beside narrow peaks and in dips. Those at the Fermi level are averaged over about 0.1 eV, so beside a steep edge they take in its tail.", "The rest of the states lies in shells that aren't named, such as most elements' outer s, or in no orbital, as between the atoms. Most metals' empty p shells aren't projected on, so their neighbours' counts and shares take in part of that weight.", "The d shell of Sc is wide enough to take in part of the neighbours' states, so its weight in the filled states and at the Fermi level can be too high."], "caution": "The crystal's structure or ground state is in some doubt; see the notes after the results.", "structure": {"cell": {"a": 3.248, "b": 32.882, "c": 3.215}, "sites": [["Sc", "4i", 0, 0.0688, 0], ["Sc", "4j", 0, 0.3598, 0.5], ["Mg", "4i", 0, 0.2098, 0], ["Zr", "2c", 0.5, 0, 0.5]], "relaxed_in": "r²SCAN", "starting_structure": "a calculated one from the Alexandria database"}, "values": {"filled_shells": {"Sc 3d": {"electrons_per_atom": 1.9, "centre_eV": -0.93, "lower_mark_eV": -2.2, "upper_mark_eV": -0.2}, "Zr 4d": {"electrons_per_atom": 3.3, "centre_eV": -1.11, "lower_mark_eV": -2.3, "upper_mark_eV": -0.2}}, "states_at_the_fermi_level_per_eV_per_atom": 0.94, "mean_states_per_eV_per_atom_in_ranges_from_the_fermi_level": {"−1.5 to 0 eV": 1.01, "−0.3 to 0 eV": 1.05, "0 to 0.3 eV": 1.03, "0 to 1.5 eV": 1.2}, "shares_at_the_fermi_level_percent": {"Sc 3d": 57, "Zr 4d": 18, "the rest": 25}, "states_at_the_fermi_level_per_eV_per_atom_of_its_element": {"Sc 3d": 0.94, "Zr 4d": 1.19}}, "ground_state": {"method": "r²SCAN", "program": "our DFT code", "energy_above_hull_meV_per_atom": 103, "magnetic_order": "antiferromagnetic"}, "notes_on_the_results": {"notes": ["Within 1.5 eV of the Fermi level the density of states, per eV and atom and averaged over about 0.1 eV, is highest (1.38) at +0.90 eV. Within 1.5 eV of the Fermi level it is lowest (0.74) at the lower end of that range.", "The remaining notes are on the crystal's structure and ground state.", "DFT often gives a metal weak moments that the real one lacks, so this one's may not be real.", "Against the structure on which the magnetic orders were first compared, the lowest one's relaxation strains the crystal by up to 3.4%."]}, "run_times": {"this_property": ["Our DFT code, r²SCAN single point with density of states (7 atoms, 11×11×11 k-mesh, 20×20×20 k-mesh for the density of states, spin-polarised): 3.1 min on 16 vCPUs (AMD EPYC)."]}}